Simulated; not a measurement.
{"formula": "Pt5SnSb", "space_group": "P4/mmm", "property": "relaxed structure and formation energy", "method": {"name": "r²SCAN", "program": "our DFT code", "known_error": "On alloys and other crystals with few anions or none in our tests, it missed measured formation enthalpies by 0.05 eV per atom and volumes by 1.5% on average. Its competing phases and elements may have used any of our builds. Put on one zero, their energies agreed within 0.13 meV per atom in nine of ten, but about one magnetic run in fifty ended in another state."}, "notes": ["A learned potential took the relaxation's first steps, and DFT finished it. No distortion of lower symmetry was looked for, except any that an order of spins or orbitals brings, so the crystal may be unstable against one.", "The values with spin–orbit coupling rest on a further run, with no atom moved. All the others leave it out. In our tests on six compounds, our DFT code and VASP differed by 0.01 eV per atom on average in the coupling's effect on the formation energy.", "The hull is built from a list of measured and predicted phases of these elements, in the same method. Most of those were relaxed by a learned potential and then loosely by DFT, which in a few left the potential's cell as it was.", "In our tests the cohesive energies of 22 transition metals missed by 0.4 eV per atom on average, and a compound carries its elements' errors in proportion.", "The states at the Fermi level are averaged over about 0.1 eV.", "A label such as Pt1 counts that element's sites, in the structure's order.", "The formation energy is relative to fcc Pt, grey Sn and rhombohedral Sb.", "r²SCAN puts grey tin, the reference for Sn, about 0.1 eV per atom too far below white tin, the metal (against the real difference in Mehl et al., arXiv:2010.07168). So a metal's formation energy can be about 0.1 eV too high for each Sn atom, as our fit to measured intermetallics also finds, with a wide scatter. That changes its energy above the hull only where elemental Sn is a competing phase."], "caution": "Some of these results are doubtful; see the notes after them.", "structure": {"cell": {"a": 4.014, "c": 7.642}, "sites": [["Pt", "1a", 0, 0, 0], ["Pt", "4i", 0, 0.5, 0.2647], ["Sn", "1c", 0.5, 0.5, 0], ["Sb", "1b", 0, 0, 0.5]], "relaxed_in": "r²SCAN", "before_relaxation": {"source": "a calculated one from the Alexandria database", "space_group": "P4/mmm", "cell": {"a": 4.028, "c": 7.781}, "sites": [["Pt", "1a", 0, 0, 0], ["Pt", "4i", 0, 0.5, 0.2651], ["Sn", "1c", 0.5, 0.5, 0], ["Sb", "1b", 0, 0, 0.5]]}}, "values": {"formation_energy_eV_per_atom": -0.34, "energy_above_hull_meV_per_atom": 29, "cohesive_energy_eV_per_atom": 5.23, "band_gap_eV": 0.0, "states_at_fermi_level_per_eV_per_atom": 0.42, "unenhanced_sommerfeld_coefficient_mJ_per_K2_per_mol_of_atoms": 0.98, "density_g_per_cm3": 16.4, "volume_Å3_per_atom": 17.59, "magnetic_order": "none", "formation_energy_with_spin_orbit_eV_per_atom": -0.288, "band_gap_with_spin_orbit_eV": 0.0, "states_at_fermi_level_with_spin_orbit_per_eV_per_atom": 0.45, "dimensions_of_bonding": 3, "is_polar": false, "nearest_neighbours_Å": {"Pt–Sb": 2.69, "Pt–Sn": 2.84}, "neighbours": {"Pt1": "4 Sn at 2.84 Å and 8 Pt at 2.85 Å [cuboctahedron]", "Pt2": "2 Sb at 2.69 Å, 6 Pt (4 at 2.84 and 2 at 2.85 Å) and 2 Sn at 2.85 Å", "Sn": "12 Pt (4 at 2.84 and 8 at 2.85 Å) [cuboctahedron]", "Sb": "8 Pt at 2.69 Å [distorted cube]"}, "lowest_mixture_of_other_formulas": [{"formula": "Pt3Sn", "space_group": "Pm-3m", "share_of_atoms": 0.571, "formation_energy_eV_per_atom": -0.393, "structure_is_from": "the Materials Project"}, {"formula": "Pt5Sb2", "space_group": "Cmcm", "share_of_atoms": 0.25, "formation_energy_eV_per_atom": -0.302, "structure_is_by_analogy": true}, {"formula": "Pt3Sb2", "space_group": "R32", "share_of_atoms": 0.179, "formation_energy_eV_per_atom": -0.387, "structure_is_from": "our own calculations"}], "energy_above_that_mixture_meV_per_atom": 29}, "notes_on_the_results": {"notes": ["Learned potentials relaxed some other structures of this formula and put them higher, and DFT didn't calculate them, so one may still be lower.", "The relaxed crystal is itself among the listed phases, one from Alexandria.", "No lower state came from starting with parallel or opposed spins."]}, "run_times": {"relaxation_and_ground_state": ["The learned potential PET-MAD, first guess at the structure, which DFT may not use (7 atoms): 15 s on 4 vCPUs (AMD EPYC).", "Our DFT code, r²SCAN single point, 9 runs: from 4 s (7 atoms, 294 k-points, light settings) to 28 s (14 atoms, 144 k-points, spin-polarised, light settings) on 4 vCPUs, summing to 1.8 min.", "Our DFT code, r²SCAN single point, 2 runs: 5 s (7 atoms, 720 k-points) and 7 s (14 atoms, 144 k-points, spin-polarised, light settings) on 16 vCPUs.", "Our DFT code, r²SCAN relaxation, 2 runs (7 atoms): 9 s (294 k-points, 6 steps) and 45 s (720 k-points, 4 steps) on 4 vCPUs (Intel Xeon).", "Our DFT code, r²SCAN single point with band energies (7 atoms, 384 k-points, bands at 160 k-points): 12 s on 4 vCPUs (AMD EPYC 9R14).", "Our DFT code, r²SCAN single point with density of states (7 atoms, 144 k-points, 1,152-point k-mesh for the density of states): 10 s on 4 vCPUs (AMD EPYC 9R14).", "Our DFT code, r²SCAN+SOC single point with density of states (7 atoms, 144 k-points, 1,152-point k-mesh for the density of states): 9 s on 16 vCPUs (AMD EPYC).", "Together these used 19 vCPU-minutes."]}}